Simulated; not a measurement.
{"formula": "CaSbS2F", "space_group": "P4/nmm", "property": "Mössbauer parameters", "of": {"nucleus": "121Sb"}, "method": {"name": "r²SCAN+rVV10", "program": "dft", "known_error": "In our tests its isomer shifts missed 16 measured ones by 0.5 mm/s on average, and its quadrupole couplings missed 83 measured ones of various elements, three of them Sb's, by 10% in the median."}, "notes": ["The parameters are for atoms at rest. Velocities are for the γ ray of 37.13 keV. The coupling is eQVzz, for the ground level's tabulated quadrupole moment Q of −543 mb (Stone, IAEA, INDC(NDS)-0833, 2021).", "The isomer shift is against InSb, from the density at the nucleus by a straight line that is fitted to the measured shifts of 16 sites. In our tests that line put InSb itself at +0.47 mm/s, and not at zero. How well it ranks similar crystals hasn't been tested.", "Spin–orbit coupling is left out, which can move the gradients at and beside Sb. In our tests it moved some heavy elements' by next to nothing, and Bi's in Bi₂Se₃ by over half."], "caution": "The crystal's structure or ground state is in some doubt; see the notes after the results.", "values": {"sites": {"Sb": {"isomer_shift_mm_per_s": -5.91, "quadrupole_coupling_mm_per_s": 9.64, "Vzz_1e21_V_per_m2": -22.0, "asymmetry": 0, "Vzz_axis": "along c (towards a neighbouring S)"}}}, "structure": {"origin_choice": 2, "cell": {"a": 3.861, "c": 13.556}, "sites": [["Ca", "2c", 0.25, 0.25, 0.0981], ["Sb", "2c", 0.25, 0.25, 0.6381], ["S", "2c", 0.25, 0.25, 0.3815], ["S", "2c", 0.25, 0.25, 0.8147], ["F", "2a", 0.75, 0.25, 0]], "relaxed_in": "r²SCAN+rVV10", "starting_structure": "a calculated one, made by putting other elements into a structure from the Materials Project or the Crystallography Open Database and relaxing it with the learned potential PET-OMat"}, "ground_state": {"method": "r²SCAN+rVV10", "program": "dft", "energy_above_hull_meV_per_atom": 4, "magnetic_order": "none"}, "notes_on_the_results": {"notes": ["By Löwdin's projections, Sb's valence shell holds 1.83 s and 2.39 p electrons, of which the p orbital along the axis of Vzz holds 0.85 electrons, and the two across it 0.77 each on average. These counts move charge from anions to cations, so they compare only between sites with like neighbours, and to about 0.03 electron. In our tests an imbalance of under 0.2 electron followed the gradient poorly. In a few test crystals an s electron was worth about −19 mm/s of shift, and a p electron +1.", "The remaining notes are on the crystal's structure and ground state.", "In r²SCAN+rVV10, a gap as narrow as this crystal's is often half the real one, or less."]}, "run_times": {"this_property": ["r²SCAN+rVV10 single point with electric field gradients (10 atoms, 196 k-points): 10 s on 4 vCPUs (AMD EPYC).", "r²SCAN+rVV10 single point (10 atoms, 196 k-points): 11 s on 4 vCPUs (AMD EPYC).", "Together these used 84 vCPU-seconds."]}}